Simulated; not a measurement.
{"formula": "Y2CoPdO6", "space_group": "P2_1/c", "property": "electronic permittivity and Born charges", "method": {"name": "HSE06 perturbation theory, with the ions held, on the structure from r²SCAN+U (U = 2.3 eV on Co), in its magnetic order and averaged over that order's domains", "program": "dft", "known_error": "In our tests of HSE06 on 15 magnetic insulators, beside four in which it gave no value or didn't finish, the electronic permittivity was typically 6% from the measured one, and no crystal's mean error was much over 10%, except in two compounds of Eu, whose values were 20 and 51% too high."}, "notes": ["The indices and the reflectance, at normal incidence, hold well below the gap and above the vibrations, and the polarisability is by Clausius and Mossotti's relation. A single permittivity is a mean over directions, and the single index and the reflectance follow from the mean electronic permittivity. The principal indices are listed lowest first, and the birefringence is their spread.", "Tensors have x along a and y in the plane of a and b, and a Born tensor is that of the atom at its site's listed position, with a row for each direction of the field. An element's sites are numbered in the structure's order.", "The structure's stability wasn't tested in HSE06.", "The remaining notes are on the crystal's structure and ground state.", "In our tests on oxides, the gap in r²SCAN with a U missed measured ones by 0.5 eV on average, and was about as often too wide as too narrow.", "r²SCAN+U can choose the wrong magnetic order, or give one to a crystal that really has none."], "values": {"electronic_permittivity": 6.27, "refractive_index": 2.5, "principal_refractive_indices": [2.47, 2.493, 2.55], "birefringence": 0.079, "reflectance_below_the_gap": 0.184, "electronic_polarisability_Å3_per_formula_unit": 17.4, "electronic_permittivity_tensor": [[6.11, 0, 0.03], [0, 6.5, 0], [0.03, 0, 6.2]], "born_charges_e": [{"site": "Y", "mean": 3.9, "tensor": [[3.98, 0.2, 0.32], [0.33, 4.03, 0.13], [-0.19, 0.59, 3.69]]}, {"site": "Co", "mean": 2.3, "tensor": [[2.07, 0.28, -0.33], [-0.34, 2.6, 0.25], [0.48, 0.4, 2.24]]}, {"site": "Pd", "mean": 2.9, "tensor": [[2.77, 0.33, 0.29], [-0.14, 3.01, -0.17], [-0.39, -0.18, 2.93]]}, {"site": "O1", "mean": -2.14, "tensor": [[-2.47, 0.46, -0.19], [0.56, -2.17, 0.22], [-0.13, -0.04, -1.77]]}, {"site": "O2", "mean": -2.22, "tensor": [[-1.94, -0.69, -0.42], [-0.4, -2.99, -0.56], [-0.23, -0.3, -1.72]]}, {"site": "O3", "mean": -2.15, "tensor": [[-1.99, 0.31, 0.31], [0.39, -1.67, 0.22], [0.51, 0.19, -2.78]]}]}, "structure": {"cell": {"a": 5.271, "b": 5.704, "c": 9.243, "beta": 124.73}, "sites": [["Y", "4e", 0.2263, 0.0761, 0.7499], ["Co", "2a", 0, 0, 0], ["Pd", "2d", 0.5, 0, 0.5], ["O", "4e", 0.1296, 0.1893, 0.4418], ["O", "4e", 0.2563, 0.6976, 0.4392], ["O", "4e", 0.3711, 0.0459, 0.251]], "relaxed_in": "r²SCAN+U (U = 2.3 eV on Co)", "starting_structure": "a calculated one from the Alexandria database"}, "ground_state": {"method": "r²SCAN+U", "program": "dft", "energy_above_hull_meV_per_atom": 21, "magnetic_order": "antiferromagnetic"}, "run_times": {"this_property": ["HSE06 single point (40 atoms, 12 k-points, spin-polarised): 22 min on 16 vCPUs (AMD EPYC).", "HSE06 DFPT permittivity and Born charges with their ground state (40 atoms, 12 k-points, further k-points of its own for the field's response, spin-polarised): 16 min on 32 vCPUs (AMD EPYC).", "Together these used 14 vCPU-hours."]}}